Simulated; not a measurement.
{"formula": "NiSn3(PO4)4", "space_group": "Pm", "property": "relaxed structure and formation energy", "method": {"name": "r²SCAN+U (U = 2.4 eV on Ni)", "program": "dft", "known_error": "On oxides and halides with a U in our tests, it missed measured formation enthalpies by 0.03 eV per atom and volumes by 1% on average. Its competing phases and elements may have used any of our builds. Put on one zero, their energies agreed within 0.13 meV per atom in nine of ten, but about one magnetic run in fifty ended in another state."}, "notes": ["The values with spin–orbit coupling rest on a further run, with no atom moved and the spins started along c. All the others leave it out.", "The hull is built from a list of measured and predicted phases of these elements, in the same method. Most of those were relaxed by a learned potential and then loosely by DFT, which in a few left the potential's cell as it was.", "The energies of the metals with a U, and of O₂, F₂ and Cl₂, each have a shift that is fitted to measured formation enthalpies.", "A label such as Sn1 counts that element's sites, in the structure's order.", "The formation energy is relative to Ni's fitted energy, grey Sn, black P (measured enthalpies usually start from red P or else from white P, which lies higher) and O₂'s fitted energy.", "Its gap is called direct or indirect in the zone of the magnetic cell, which is twice as large as the crystal's primitive cell and folds its bands.", "In our tests on oxides of divalent Mn or Ni, the gap in r²SCAN with a U was mostly too narrow, by up to 1.8 eV.", "r²SCAN+U can choose the wrong magnetic order, or give one to a crystal that really has none."], "values": {"formation_energy_eV_per_atom": -2.097, "energy_above_hull_meV_per_atom": 113, "band_gap_eV": 1.28, "gap_is_direct": false, "least_direct_gap_eV": 1.42, "density_g_per_cm3": 4.38, "volume_Å3_per_atom": 12.55, "magnetic_order": "antiferromagnetic", "kind_of_order_is_decided_in_this_method": true, "net_moment_μB_per_formula_unit": 0.0, "formation_energy_with_spin_orbit_eV_per_atom": -2.094, "band_gap_with_spin_orbit_eV": 1.28, "dimensions_of_bonding": 3, "is_polar": true, "nearest_neighbours_Å": {"P–O": 1.49, "Ni–O": 1.99, "Sn–O": 2.0}, "neighbours": {"Ni": "6 O at 1.99 to 2.28 Å [NiO₆ octahedron, uneven bonds, angles 64 to 115°]", "Sn1 and Sn2": "6 O at 2.00 to 2.16 Å", "Sn3": "6 O (1 at 2.28, 3 at 2.37 and 2 at 2.55 Å) [SnO₆ octahedron, uneven bonds, angles 58 to 102°]", "P1, P2, P3 and P4": "4 O at 1.49 to 1.58 Å", "O1, O3, O6 and O8": "1 P at 1.54 to 1.55 Å and 1 Sn at 2.00 to 2.05 Å (P–O–Sn 119 to 168°)", "O2 and O4": "1 P at 1.49 to 1.50 Å and 1 Ni at 1.99 to 2.05 Å (P–O–Ni 134 to 152°)", "O5 and O7": "1 P at 1.49 Å and 1 Sn at 2.28 to 2.37 Å (P–O–Sn 119 to 129°)", "O9 and O12": "1 P at 1.57 to 1.58 Å, 1 Ni at 2.14 to 2.28 Å and 1 Sn at 2.10 to 2.16 Å", "O10": "1 P at 1.57 Å and 2 Sn at 2.06 and 2.55 Å", "O11": "1 P at 1.58 Å and 2 Sn at 2.13 and 2.37 Å"}, "shortest_distances_of_other_pairs_Å": {"Ni–Sn": 3.94, "Sn–Sn": 3.96}, "lowest_mixture_of_other_formulas": [{"formula": "Sn5(PO4)6", "space_group": "R-3", "share_of_atoms": 0.486, "formation_energy_eV_per_atom": -2.275, "structure_is_by_analogy": true}, {"formula": "SnPO4", "space_group": "P2_1/c", "share_of_atoms": 0.333, "formation_energy_eV_per_atom": -2.233, "structure_is_by_analogy": true}, {"formula": "Ni3(PO4)2", "space_group": "P2_1/c", "share_of_atoms": 0.181, "formation_energy_eV_per_atom": -1.996, "structure_is_from": "the Materials Project"}], "energy_above_that_mixture_meV_per_atom": 113}, "structure": {"cell": {"a": 4.98, "b": 6.018, "c": 10.054, "beta": 90.4}, "sites": [["Ni", "1a", 0.0382, 0, -0.0023], ["Sn", "1a", 0.3761, 0, 0.5099], ["Sn", "1b", 0.5359, 0.5, 0.9456], ["Sn", "1b", 0.8743, 0.5, 0.4421], ["P", "1a", 0.5703, 0, 0.8184], ["P", "1a", 0.7839, 0, 0.314], ["P", "1b", 0.1046, 0.5, 0.1227], ["P", "1b", 0.3569, 0.5, 0.6535], ["O", "1a", 0.0597, 0, 0.3842], ["O", "1a", 0.2719, 0, 0.8379], ["O", "1a", 0.6378, 0, 0.6681], ["O", "1a", 0.8114, 0, 0.1665], ["O", "1b", 0.1645, 0.5, 0.268], ["O", "1b", 0.2603, 0.5, 0.7985], ["O", "1b", 0.6568, 0.5, 0.6505], ["O", "1b", 0.7986, 0.5, 0.0972], ["O", "2c", 0.2442, 0.3001, 0.0495], ["O", "2c", 0.2277, 0.2958, 0.5803], ["O", "2c", 0.6082, 0.1933, 0.3749], ["O", "2c", 0.717, 0.2008, 0.8887]], "relaxed_in": "r²SCAN+U (U = 2.4 eV on Ni)", "before_relaxation": {"source": "a calculated one from the Materials Project", "space_group": "Pm", "cell": {"a": 5.079, "b": 6.187, "c": 10.336, "beta": 90.28}, "sites": [["Ni", "1a", 0, 0, 0], ["Sn", "1a", 0.4012, 0, 0.5118], ["Sn", "1b", 0.4889, 0.5, 0.9456], ["Sn", "1b", 0.9008, 0.5, 0.4461], ["P", "1a", 0.5232, 0, 0.8275], ["P", "1a", 0.8202, 0, 0.3222], ["P", "1b", 0.0523, 0.5, 0.1146], ["P", "1b", 0.3777, 0.5, 0.6458], ["O", "1a", 0.1067, 0, 0.3756], ["O", "1a", 0.227, 0, 0.8412], ["O", "1a", 0.6096, 0, 0.6825], ["O", "1a", 0.816, 0, 0.1772], ["O", "1b", 0.1265, 0.5, 0.2555], ["O", "1b", 0.2603, 0.5, 0.7845], ["O", "1b", 0.6736, 0.5, 0.6477], ["O", "1b", 0.748, 0.5, 0.0964], ["O", "2c", 0.1872, 0.3049, 0.0401], ["O", "2c", 0.2526, 0.301, 0.5702], ["O", "2c", 0.6548, 0.1895, 0.3889], ["O", "2c", 0.6657, 0.197, 0.8977]]}}, "notes_on_the_results": {"notes": ["DFT reaches this structure both by itself and after a learned potential has taken the relaxation's first steps. No distortion of lower symmetry was looked for, except any that an order of spins or orbitals brings, so the crystal may be unstable against one.", "Through its 6 O, Ni shares an edge with 1 P, and corners with 4 Sn and 4 P. Through their 6 O, Sn1 and Sn3 each share an edge with 1 P, and corners with 4 Sn (Sn–O–Sn 119 to 123°) and 4 P. Through its 6 O, Sn2 shares an edge with 1 P, and corners with 4 Ni and 4 P. Through its 4 O, each P shares edges with 0 to 1 Ni and 0 to 1 Sn, and corners with 0 to 2 Ni and 2 to 4 Sn.", "No other structure of this formula was found to lie lower.", "Occupations of the d shells' natural orbitals, out of 1 for each spin, with U = 2.4 eV on Ni: Ni, majority 1.00 × 4, 0.99 and minority 1.00 × 3, 0.12, 0.08."]}, "run_times": {"relaxation_and_ground_state": ["The learned potential PET-OMat, first guess at the structure, which DFT may not use (24 atoms): 13 s on 4 vCPUs (AMD EPYC).", "r²SCAN+U single point, 16 runs (spin-polarised): from 11 s (24 atoms, 36 k-points, light settings) to 40 s (48 atoms, 64 k-points) on 16 vCPUs (AMD EPYC), summing to 4.8 min.", "r²SCAN+U single point, 3 runs (24 atoms, light settings): from 19 s (36 k-points) to 28 s (32 k-points, spin-polarised) on 4 vCPUs (AMD EPYC), summing to 75 s.", "r²SCAN+U relaxation, 2 runs (24 atoms, spin-polarised): 34 s (36 k-points, 9 steps) and 91 s (72 k-points, 12 steps) on 16 vCPUs (AMD EPYC).", "r²SCAN+U single point with band energies, 4 runs (48 atoms, spin-polarised): from 40 s (12 k-points, bands at 12 k-points) to 1.7 min (64 k-points, bands at 60 k-points) on 16 vCPUs, summing to 5.0 min.", "r²SCAN+U+SOC single point with band energies (48 atoms, 12 k-points, bands at 12 k-points): 83 s on 16 vCPUs (AMD EPYC).", "Together these used 3.6 vCPU-hours."]}}